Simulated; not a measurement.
{"formula": "Rb4NiSbCl12", "space_group": "Cmmm", "property": "magnetic ordering temperature, exchange couplings and magnons", "method": {"name": "r²SCAN+U+rVV10 (U = 2.4 eV on Ni) fit to collinear orders' energies, with a classical Monte Carlo", "program": "The DFT code and UppASD 6.0.2", "known_error": "On oxides and fluorides with a U it was mostly too low, and came within a quarter of the measured ordering temperature for 7 of 9 in our first test but only 1 of 11 in a second, where it gave 0.1 to 2 times the measured one, and it was far too high for a ferromagnetic iodide."}, "notes": ["These values belong to the calculated collinear order, which may well not be the real one, and another order would have others.", "The couplings are from the energies of collinear orders, with the relaxed crystal held. 10 runs were made, in cells of up to 36 atoms. The k-meshes have 72 to 96 points.", "The Curie–Weiss temperature is much rougher than an ordering temperature, and can have the wrong sign where couplings compete.", "A coupling's neighbours are the number of such pairs that an atom of its first site has, on average.", "With the same couplings, quantum spins S would have mean-field and Curie–Weiss temperatures (S + 1)/S times as large as these classical ones.", "With a U the couplings and magnons may still be too strong. Classical spins order too low, which can hide that in the temperature.", "The values leave out spin–orbit coupling.", "The remaining notes are on the crystal's structure and ground state.", "In our tests on five chlorides and bromides, the gap in r²SCAN with a U was up to 1.5 eV too narrow.", "r²SCAN+U+rVV10 can choose the wrong magnetic order, or give one to a crystal that really has none.", "With a U, an order of the d orbitals can distort a crystal far more than it really does."], "caution": "Some of these results are doubtful; see the notes after them.", "values": {"curie_temperature_K": 42, "mean_field_temperature_K": 90, "curie_weiss_temperature_K": 90, "model_keeps_the_order": true, "magnon_bandwidth_meV": 97, "spin_wave_stiffness_meV_Å2": 126, "exchange_stiffness_pJ_per_m": 0.11, "mean_spins_with_what_they_induce_μB": {"Ni": 1.0}, "chief_couplings": [{"pair": "Ni–Ni", "distance_Å": 6.96, "neighbours": 4, "J_meV": 6.03}, {"pair": "Ni–Ni", "distance_Å": 9.93, "neighbours": 2, "J_meV": 0.04}, {"pair": "Ni–Ni", "distance_Å": 9.97, "neighbours": 2, "J_meV": -0.44}]}, "structure": {"cell": {"a": 9.721, "b": 9.973, "c": 9.934}, "sites": [["Rb", "8m", 0.25, 0.25, 0.2217], ["Ni", "2a", 0, 0, 0], ["Sb", "2c", 0.5, 0, 0.5], ["Cl", "4g", 0.2311, 0, 0], ["Cl", "4h", 0.2544, 0, 0.5], ["Cl", "4i", 0, 0.246, 0], ["Cl", "4j", 0, 0.2598, 0.5], ["Cl", "4k", 0, 0, 0.234], ["Cl", "4l", 0, 0.5, 0.2595]], "relaxed_in": "r²SCAN+U+rVV10 (U = 2.4 eV on Ni)", "starting_structure": "a guess, made by putting other elements into another crystal's structure, and relaxing or resizing it with learned potentials"}, "ground_state": {"method": "r²SCAN+U+rVV10", "program": "dft", "energy_above_hull_meV_per_atom": 13, "magnetic_order": "ferromagnetic", "kind_of_order_is_decided_in_this_method": false}, "notes_on_the_results": {"notes": ["They are fitted to E = −Σ J e·e over pairs of unit vectors, so a positive J favours parallel spins. There are 3 couplings, out to 10.0 Å, which take in those of longer bonds. The fit misses the energies by 0.01 meV per spin, where those energies span 24 meV per spin.", "All of one atom's couplings add up to: Ni +23.3 meV.", "In the model this order is stable against every small turn, so no spiral, canting or other order lies lower.", "In one direction its order has next to no stiffness, since its layers or chains are hardly coupled or since couplings cancel, and a lone layer or chain of such spins never quite orders. So the Monte Carlo's figure is only an estimate: the temperature at which the order spreads across the finite sample that was simulated, or across one of its layers. Whether and where the real crystal orders would depend on its anisotropy and on quantum fluctuations, which are left out.", "The magnons are from linear spin-wave theory without anisotropy. Their stiffness is the geometric mean of three principal values that run from 6.9 to 570 meV Å².", "The remaining notes are on the crystal's structure and ground state.", "The crystal's relaxation began in space group P4/mmm with 18 atoms in the primitive cell, and didn't keep that symmetry.", "The magnetic order is undecided, since the lowest states are too close to rank with confidence."]}, "run_times": {"this_property": ["r²SCAN+U+rVV10 single point, 10 runs (36 atoms, spin-polarised): from 54 s (96 k-points) to 2.2 min (80 k-points) on 16 vCPUs (Intel Xeon), summing to 18 min.", "UppASD, classical Heisenberg Monte Carlo temperature scan with the model's ground state and spin waves (1 spin and 4 couplings per cell, supercells of some thousands of spins): 55 s on 16 vCPUs (AMD EPYC).", "Together these used 5.0 vCPU-hours."]}}